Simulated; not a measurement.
{"formula": "YCuSnS3", "space_group": "Cmcm", "property": "Mössbauer parameters", "of": {"nucleus": "119Sn"}, "method": {"name": "r²SCAN", "program": "dft", "known_error": "In our tests its isomer shifts missed 27 measured ones by 0.12 mm/s on average, and its splittings were typically a quarter off, and too large for tin(II)."}, "notes": ["The parameters are for atoms at rest. Velocities are for the γ ray of 23.87 keV. The splitting has the sign of eQVzz, for the excited level's tabulated quadrupole moment Q of −132 mb (Stone, IAEA, INDC(NDS)-0833, 2021).", "The isomer shift is against CaSnO₃ or SnO₂, from the density at the nucleus by a straight line that is fitted to the measured shifts of 27 sites. How well it ranks similar crystals hasn't been tested.", "Spin–orbit coupling is left out, which can move the gradients at and beside Sn. In our tests it moved some heavy elements' by next to nothing, and Bi's in Bi₂Se₃ by over half.", "The remaining notes are on the crystal's structure and ground state.", "r²SCAN puts Cu's and Ag's filled d levels too high, so such a compound's gap is typically 0.6 to 1.1 eV too narrow, and can close."], "values": {"sites": {"Sn": {"isomer_shift_mm_per_s": 4.08, "quadrupole_splitting_mm_per_s": 0.37, "Vzz_1e21_V_per_m2": -4.07, "asymmetry": 0.75, "Vzz_axis": "along a"}}}, "structure": {"cell": {"a": 3.881, "b": 12.822, "c": 10.235}, "sites": [["Y", "4a", 0, 0, 0], ["Cu", "4c", 0, 0.4719, 0.25], ["Sn", "4c", 0, 0.7569, 0.25], ["S", "4c", 0, 0.0794, 0.25], ["S", "8f", 0, 0.361, 0.0722]], "relaxed_in": "r²SCAN", "starting_structure": "a calculated one from the Open Quantum Materials Database"}, "ground_state": {"method": "r²SCAN", "program": "dft", "energy_above_hull_meV_per_atom": 50, "magnetic_order": "none"}, "notes_on_the_results": {"notes": ["By Löwdin's projections, Sn's valence shell holds 1.94 s and 1.46 p electrons, of which the p orbital along the axis of Vzz holds 0.51 electrons, and the two across it 0.47 each on average. These counts move charge from anions to cations, so they compare only between sites with like neighbours, and to about 0.03 electron. In our tests an imbalance of under 0.2 electron followed the gradient poorly. In a few test crystals an s electron was worth about +3.6 mm/s of shift, and a p electron −0.4."]}, "run_times": {"this_property": ["r²SCAN single point with electric field gradients (12 atoms, 180 k-points): 24 s on 4 vCPUs (AMD EPYC).", "r²SCAN single point (12 atoms, 180 k-points): 28 s on 4 vCPUs (AMD EPYC).", "Together these used 3.5 vCPU-minutes."]}}